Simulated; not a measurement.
{"formula": "La4Rh2Sn", "space_group": "Cc", "property": "Bader charges", "method": {"name": "r²SCAN, with Bader's analysis of the density", "program": "our DFT code", "known_error": "In our tests on over 100 crystals, our DFT code's and VASP's mean charges of an element differed by 0.01 e in the median, and by about 0.3 e at most, in perchlorates, where our DFT code's match a calculation with all the electrons."}, "notes": ["Sites are numbered by element in the order of the structure's list, and are given only where an element's atoms differ by 0.05 e or more.", "A Bader charge is not an oxidation state: in a salt it's usually smaller, and in an alloy it also counts how the atoms share the space.", "Our own script averages the atoms' charges, and gives any maximum of the density on a bond between two like atoms of a non-metal or metalloid to those atoms.", "Electrons between the atoms, as in an electride, count as an atom's unless the density has a maximum there.", "The values leave out spin–orbit coupling."], "values": {"mean_charges_e": {"La": 1.21, "Rh": -1.73, "Sn": -1.37}, "charges_of_unlike_sites_e": {"La1": 1.27, "La2": 1.24, "La3": 1.16, "La4": 1.16, "Rh1": -1.66, "Rh2": -1.8}, "mean_basin_volumes_Å3": {"La": 25.1, "Rh": 30.9, "Sn": 36.9}}, "structure": {"cell": {"a": 8.785, "b": 15.785, "c": 7.2, "beta": 127.07}, "sites": [["La", "4a", 0, 0.0208, 0], ["La", "4a", 0.0133, 0.4223, 0.3637], ["La", "4a", 0.0699, 0.2154, 0.6446], ["La", "4a", 0.2563, 0.2169, 0.2972], ["Rh", "4a", 0.3067, 0.093, 0.0197], ["Rh", "4a", 0.4096, 0.336, 0.7038], ["Sn", "4a", 0.1603, 0.3871, 0.9664]], "relaxed_in": "r²SCAN", "starting_structure": "a calculated one from the Alexandria database"}, "ground_state": {"method": "r²SCAN", "program": "our DFT code", "energy_above_hull_meV_per_atom": 64, "magnetic_order": "none"}, "run_times": {"this_property": ["Our DFT code, r²SCAN single point with Bader charges (14 atoms, 245 k-points): 33 s on 16 vCPUs (AMD EPYC)."]}}